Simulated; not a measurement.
{"formula": "Sc2SbS", "space_group": "R-3m", "property": "optical response and colour of a metal", "method": {"name": "r²SCAN", "program": "dft", "known_error": "In our tests on 21 metals, its reflectance near 633 nm missed the measured one by 4 percentage points in the median, but by 19 to 28 in copper, TiN and AuAl₂, and in an earlier test by 38 in VN."}, "notes": ["The spectrum is that of independent particles, without local fields or spin–orbit coupling. The free electrons' damping isn't calculated, but taken as 0.1 eV. The transitions between bands are smeared by 0.1 eV, and their lifetimes, which would smooth peaks and dips, are left out.", "A reflectance is a flat surface's at normal incidence, and the colour is that of its mirror reflection in daylight. They and ε are means over polarisations. The film is free-standing and has that mean ε, and the sunlight is AM1.5G. The sphere is far smaller than the wavelength, and a value for a range is a mean over photon energy. The dip is the lowest clear local minimum from 390 to 750 nm, and its place is only rough.", "The lowest plasmon is taken as the first energy at which ε₁ rises through zero with an ε₂ under 2, or under 5 if that zero is sharp. The strongest peak of energy loss can lie far higher. Over 8 eV ε₁ often grazes zero, so the plasmon can be many eV wide, and another zero could have counted. Its energy hasn't been tested against measurement."], "caution": "The crystal's structure or ground state is in some doubt; see the notes after the results.", "structure": {"cell": {"a": 3.886, "c": 19.546}, "sites": [["Sc", "6c", 0, 0, 0.2403], ["Sb", "3a", 0, 0, 0], ["S", "3b", 0, 0, 0.5]], "relaxed_in": "r²SCAN", "starting_structure": "a calculated one from the Alexandria database"}, "values": {"unscreened_plasma_energy_of_free_electrons_eV": 3.86, "least_unscreened_plasma_energy_over_polarisations_eV": 3.03, "polarisation_of_plasmon_and_onset": "across c", "lowest_plasmon_eV": 17.38, "interband_onset_eV": null, "reflectance_percent": {"450 nm": 41, "550 nm": 39, "633 nm": 36, "650 nm": 36}, "permittivity_at_633_nm": {"ε1": 4.8, "ε2": 10}, "dip_in_reflectance": {"wavelength_nm": 670, "reflectance_percent": 36}, "interband_ε2": {"0.5 eV": 15, "0.75 eV": 12, "1 eV": 12, "1.25 eV": 17, "1.5 eV": 12, "2 eV": 10, "3 eV": 10, "5 eV": 7.9}, "colour_CIELAB": {"L*": 69, "a*": -2, "b*": -2, "C*": 3}, "sunlight_absorbed_by_an_opaque_piece_percent": 55, "daylight_through_a_10_nm_film_percent": 37, "width_of_hyperbolic_range_eV": 0.08, "absorption_of_a_small_sphere_in_water_um2_per_um3": {"400 to 700 nm": 17, "700 to 1350 nm": 10}, "mean_interband_ε2_from_800_to_2500_nm": 14}, "ground_state": {"method": "r²SCAN", "program": "dft", "energy_above_hull_meV_per_atom": 75, "magnetic_order": "none"}, "notes_on_the_results": {"notes": ["The free electrons' plasma energy is 3.86 eV (4.2 across c and 3.0 along c). The plasmon is given for light polarised across c, where the crystal conducts best. That polarisation's ε₁ first rises through zero at 1.53 eV, but with an ε₂ of 8.1 that is too damped to count as a plasmon. The lowest zero that is sharp, or has little loss, is the plasmon at 17.38 eV.", "Up to 8 eV, the mean ε₂ of the transitions between bands has local peaks of 16 at 0.6 eV, 19 at 1.2 eV, 12 at 2.5 eV and 8.5 at 5.2 eV. For light polarised across c, the ε₂ of the transitions between bands is already over 1 at 0.3 eV, the lowest energy that is looked at, so no onset is given. A clear window, in which it stays under 1 just above the plasmon, is looked for only where the plasmon lies under 5 eV.", "At 633 nm, by axis, ε is 6.1 + 7.6i across c and 2.2 + 15i along c. Depending on the polarisation, it reflects 31% across c and 47% along c, a contrast of 16 points.", "Between 0.5 and 5 eV, a small sphere of it in water absorbs with its most prominent peak at 1.56 eV, where its cross-section for each volume is 14 μm² per μm³ and ε is 0.47 + 7.8i for the polarisation that absorbs most. By 5 eV that cross-section has risen further, to 44. The sphere's plasmon needs ε₁ near −3.5 and a small ε₂.", "From 0.71 eV to 0.79 eV the crystal is hyperbolic: ε₁ is negative for one polarisation and positive for another, and in both larger in size than ε₂. The loss matters least at 0.72 eV, where ε is −22 + 21i across c and 9.2 + 8.3i along c. Its lower end is set by the positive ε₁, and just beyond it ε is 8.0 + 8.3i along c. Its upper end is set by the negative ε₁, and just beyond it ε is −17 + 17i across c.", "The remaining notes are on the crystal's structure and ground state.", "The crystal lies 75 meV per atom above another structure of this formula, one from OQMD in space group Pnma."]}, "run_times": {"this_property": ["r²SCAN single point with independent-particle optics (4 atoms, 864 k-points, 57 bands, k·p interpolation between the k-points): 30 s on 4 vCPUs (AMD EPYC)."]}}